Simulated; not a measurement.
{"formula": "BaTbAgS3", "space_group": "C2/m", "property": "effective masses", "method": {"name": "r²SCAN+rVV10 without spin–orbit coupling or phonons, as the bare bands' conductivity masses, averaged over each edge's carriers at 300 K", "program": "Our DFT code and BoltzTraP2 26.3.1", "known_error": "We have no test with 4f electrons in the core, and in our tests against HSE06 with spin–orbit coupling, r²SCAN's mean masses were 8% off for the electrons of 12 semiconductors and 13% off for the holes of nine, which were mostly too light."}, "notes": ["A carrier's mass is the harmonic mean over directions.", "The distance to the next band is the least at one k-point, among the states within 0.1 eV of the edge.", "Real 4f levels, which are left out, can lie within the gap, and then take the place of a band edge.", "Coordinates of k are in the reciprocal axes of the conventional cell.", "The remaining notes are on the crystal's structure and ground state.", "A real form can lie above another if it is made at high pressure or temperature. DFT can also misrank two forms, as r²SCAN puts rutile above anatase, and hcp Co above bcc.", "Tb is calculated as trivalent, with its 4f electrons held in the core, so their moment and levels are left out. Its PAW file is pslibrary's, regenerated with an added f projector that was set by agreement with VASP.", "r²SCAN+rVV10 puts Cu's and Ag's filled d levels too high, so such a compound's gap is typically 0.6 to 1.1 eV too narrow, and can close."], "caution": "The crystal's structure or ground state is in some doubt; see the notes after the results.", "structure": {"cell": {"a": 17.476, "b": 4.049, "c": 8.521, "beta": 102.96}, "sites": [["Ag", "4i", 0.0196, 0, 0.7099], ["Ba", "4i", 0.3649, 0, 0.929], ["Tb", "4i", 0.3364, 0, 0.4178], ["S", "2a", 0, 0, 0], ["S", "2d", 0, 0.5, 0.5], ["S", "4i", 0.1736, 0, 0.368], ["S", "4i", 0.1768, 0, 0.8058]], "relaxed_in": "r²SCAN+rVV10", "starting_structure": "a calculated one from the Materials Project"}, "values": {"electron_mass_mₑ": 0.45, "electron_masses_by_direction_mₑ": {"along b": 0.33, "along c": 0.38, "normal to the bc plane": 1.0}, "electron_density_of_states_mass_mₑ": 0.49, "effective_density_of_conduction_states_at_300_K_per_cm3": 8.6e+18, "conduction_bottom_at": "zone-boundary point k = (1, 0, 0)", "distance_to_the_next_conduction_band_eV": 0.67, "hole_mass_mₑ": 0.74, "hole_masses_by_direction_mₑ": {"along b": 0.38, "along c": 0.74, "normal to the bc plane": 17}, "hole_density_of_states_mass_mₑ": 1.2, "effective_density_of_valence_states_at_300_K_per_cm3": 3.4e+19, "valence_top_at": "Γ", "distance_to_the_next_valence_band_eV": 0.47}, "ground_state": {"method": "r²SCAN+rVV10", "program": "our DFT code", "energy_above_hull_meV_per_atom": 21, "magnetic_order_without_4f_moments": "none"}, "notes_on_the_results": {"notes": ["The remaining notes are on the crystal's structure and ground state.", "The crystal lies 21 meV per atom above another structure of this formula, one from OQMD in space group Cmcm."]}, "run_times": {"this_property": ["Our DFT code, r²SCAN+rVV10 single point with band energies, 5 runs (12 atoms, 36 k-points): from 9 s (bands at 58 k-points) to 48 s (bands at 240 k-points) on 16 vCPUs (AMD EPYC), summing to 98 s.", "BoltzTraP2, band interpolation and Boltzmann transport (12 atoms, 4 bands, 415 irreducible k-points): 6 s on 4 vCPUs (AMD EPYC).", "Together these used 27 vCPU-minutes."]}}